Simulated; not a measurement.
{"formula": "TlBiP2S7", "space_group": "P2_1/c", "property": "spin–orbit splittings at the band edges", "method": {"name": "r²SCAN with spin–orbit coupling", "program": "dft", "known_error": "In our tests on 11 semiconductors with no atom heavier than tellurium, r²SCAN's split-off energies were typically 5% under the measured ones (in Carrier and Wei, arXiv:cond-mat/0403409), while its gaps are usually too narrow, and its spin splittings have had only one test against measurement (Sakano et al., arXiv:1205.3005)."}, "notes": ["The bands, and so the gap, were made self-consistent with spin–orbit coupling, with no atom moved.", "The crystal has an inversion, which with time reversal keeps every level twofold, so no band's spins are split.", "Coordinates of k are in the reciprocal axes of the conventional cell.", "The remaining notes are on the crystal's structure and ground state.", "Without spin–orbit coupling, the gap in r²SCAN of a compound of Pb, Bi or Po can be far wider than the real one, as it is in PbTe and Bi₂Te₃.", "With spin–orbit coupling a gap in r²SCAN is usually too narrow, so it needn't be nearer the real one than the gap without."], "caution": "The crystal's structure or ground state is in some doubt; see the notes after the results.", "values": {"r²SCAN_gap_without_the_coupling_eV": 2.49, "r²SCAN_gap_with_the_coupling_eV": 1.85, "valence_top_at": "zone-boundary point k = (0.5, 0, 0)", "conduction_bottom_at": "zone-boundary point k = (0.5, 0, 0)", "valence_spin_splitting_meV": 0, "valence_spin_splitting_coefficient_α_eV_Å": 0, "conduction_spin_splitting_meV": 0, "conduction_spin_splitting_coefficient_α_eV_Å": 0}, "structure": {"cell": {"a": 9.602, "b": 12.521, "c": 9.184, "beta": 90.68}, "sites": [["Tl", "4e", 0.1166, 0.1868, 0.1168], ["Bi", "4e", 0.3433, 0.6374, 0.6304], ["P", "4e", 0.2226, 0.6054, 0.9836], ["P", "4e", 0.3208, 0.0356, 0.8011], ["S", "4e", 0.1169, 0.707, 0.1125], ["S", "4e", 0.126, 0.5558, 0.7969], ["S", "4e", 0.1707, 0.5308, 0.4278], ["S", "4e", 0.2464, 0.0475, 0.582], ["S", "4e", 0.3472, 0.1915, 0.848], ["S", "4e", 0.4069, 0.674, 0.9327], ["S", "4e", 0.4983, 0.5517, 0.3128]], "relaxed_in": "r²SCAN", "starting_structure": "a measured one from the Crystallography Open Database"}, "ground_state": {"method": "r²SCAN", "program": "dft", "energy_above_hull_meV_per_atom": 0, "magnetic_order": "none"}, "notes_on_the_results": {"notes": ["Without the coupling, neither edge is a threefold level that lies clear of the other bands, so no split-off energy is given.", "The remaining notes are on the crystal's structure and ground state.", "The ground state's band edges weren't searched for again with spin–orbit coupling, so its gap with that may be too wide."]}, "run_times": {"this_property": ["r²SCAN+SOC single point with band energies (44 atoms, 8 k-points, with a search for the band edges over many further k-points): 61 s on 16 vCPUs (AMD EPYC)."]}}